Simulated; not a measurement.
{"formula": "C12H36GaI3O6S6", "space_group": "R-3", "property": "orbital make-up of the electronic states", "method": {"name": "r²SCAN+rVV10, with Löwdin's projections of the states", "program": "our DFT code", "known_error": "In our tests on 61 crystals, our DFT code and VASP agreed within 0.05 eV on a centre and 1 point on a share nine times in ten, but another choice of orbitals often changes a share by 10 to 60% of itself, and typically moves a centre by 0.1 eV, or by 0.3 for an early metal's d and 0.7 for a metal's p."}, "notes": ["Our DFT code projects the states on free atoms' orbitals, made orthogonal by Löwdin's method, and our own script averages over energy, so counts and shares are approximate.", "A shell's centre is the mean energy of the middle 80% of its filled states, over all its element's atoms, and its marks are the means around their 10% and 90% points. Its count includes its share of the bonds, so a formally empty shell has one too.", "Energies are from the valence-band top, and states are counted down to −12 eV, or −17 for Ga 4s. A shell may have gaps between its marks, so its centre is a mean and needn't be a level. Weight in a distant band can pull a mark far out, and the centre too.", "The shares of the highest filled and the lowest empty state are means over any states that are degenerate with them. Those within 0.3 eV can differ, since a flatter band nearby can outweigh that state.", "The rest of the states lies in shells that aren't named, such as most elements' outer s, or in no orbital, as between the atoms.", "These states are calculated without spin–orbit coupling, which would split I 5p.", "The remaining notes are on the crystal's structure and ground state.", "In a crystal of molecules, the gap in r²SCAN+rVV10 was typically 35 to 45% narrower than by G₀W₀ in our tests.", "With spin–orbit coupling a gap in r²SCAN+rVV10 is usually too narrow, so it needn't be nearer the real one than the gap without."], "caution": "Some of these results are doubtful; see the notes after them.", "values": {"filled_shells": {"Ga 4s": {"electrons_per_atom": 0.5, "centre_eV": -8.97, "lower_mark_eV": -13.1, "upper_mark_eV": -4.7}, "Ga 4p": {"electrons_per_atom": 0.8, "centre_eV": -7.01, "lower_mark_eV": -10.3, "upper_mark_eV": -4.2}, "H 1s": {"electrons_per_atom": 0.6, "centre_eV": -5.88, "lower_mark_eV": -9.5, "upper_mark_eV": -4.0}, "C 2p": {"electrons_per_atom": 3.4, "centre_eV": -5.73, "lower_mark_eV": -7.6, "upper_mark_eV": -3.6}, "O 2p": {"electrons_per_atom": 4.8, "centre_eV": -4.34, "lower_mark_eV": -8.3, "upper_mark_eV": -1.8}, "S 3p": {"electrons_per_atom": 2.7, "centre_eV": -5.25, "lower_mark_eV": -7.6, "upper_mark_eV": -1.6}, "I 5p": {"electrons_per_atom": 5.7, "centre_eV": -0.24, "lower_mark_eV": -0.5, "upper_mark_eV": -0.1}}, "shares_within_0.3_eV_of_the_valence_band_top_percent": {"I 5p": 93, "C 2p": 4, "S 3p": 1, "H 1s": 1, "O 2p": 1, "the rest": 2}, "shares_within_0.3_eV_of_the_conduction_band_bottom_percent": {"S 3p": 44, "O 2p": 13, "Ga 4s": 9, "H 1s": 7, "C 2p": 1, "the rest": 26}, "shares_of_the_highest_filled_state_percent": {"I 5p": 96, "C 2p": 2, "O 2p": 1, "the rest": 1}, "shares_of_the_lowest_empty_state_percent": {"S 3p": 44, "O 2p": 13, "Ga 4s": 8, "H 1s": 7, "C 2p": 2, "the rest": 27}}, "structure": {"cell": {"a": 11.132, "c": 20.486}, "sites": [["Ga", "3a", 0, 0, 0], ["H", "18f", -0.0003, 0.2197, 0.1844], ["H", "18f", 0.0379, 0.7434, 0.6914], ["H", "18f", 0.049, 0.427, 0.4732], ["H", "18f", 0.0327, 0.2103, 0.3755], ["H", "18f", 0.0575, 0.6382, 0.971], ["H", "18f", 0.0154, 0.75, 0.5016], ["C", "18f", 0.0015, 0.2836, 0.3582], ["C", "18f", 0.0066, 0.2966, 0.1493], ["O", "18f", 0.0434, 0.8787, 0.9465], ["S", "18f", 0.066, 0.4715, 0.7422], ["I", "3b", 0, 0, 0.5], ["I", "6c", 0, 0, 0.2516]], "relaxed_in": "r²SCAN+rVV10", "starting_structure": "a calculated one from the Materials Cloud three-dimensional crystals database, as copied in the data set Massive Atomic Diversity"}, "ground_state": {"method": "r²SCAN+rVV10", "program": "our DFT code", "energy_above_hull_meV_per_atom": 117, "magnetic_order": "none"}, "notes_on_the_results": {"notes": ["What a shell has below the lowest energy that is counted, as in the 2s bands of N, O and F, is left out, so its count can be short. That limit may run through a band here, so the marks and centres of Ga 4p may depend on it.", "The remaining notes are on the crystal's structure and ground state.", "The crystal's relaxation moved far from the starting structure."]}, "run_times": {"this_property": ["Our DFT code, r²SCAN+rVV10 single point with density of states (64 atoms, 3×3×3 k-mesh, 7×7×7 k-mesh for the density of states): 97 s on 16 vCPUs (Intel Xeon)."]}}